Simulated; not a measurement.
{"material": "amorphous Si₅₈Ca₃₇Al₅ oxynitride with 44% N", "nominal_atomic_percent": {"Al": 2.16, "Ca": 15.98, "N": 25.0, "O": 31.82, "Si": 25.05}, "how_its_cells_were_made": "The learned potential PET-MAD-S 1.6 cooled 6 melts of about 102 atoms (starting temperature 3900 to 4500 K) at 86 to 98 K/ps, with its pressure corrected to DFT's, to 45% of their starting temperature, and then to 300 K in a few ps. VASP, in r²SCAN+rVV10 without spin, then relaxed each glass's atoms and volume at 0 K. Springs kept the hot anions from pairing. So fast a quench leaves more disorder than a real glass has, and the composition may really crystallise or unmix.", "cell": "Number 1 of 6. One cell's values scatter about the glass's.", "atoms_in_the_cell": {"Al": 2, "Ca": 17, "N": 26, "O": 33, "Si": 26}, "structure": {"method": "A learned potential's quench, last relaxed in r²SCAN+rVV10 by our DFT code.", "cubic_cell_side_angstrom": 11.064, "positions_angstrom": {"Al": [[5.25, 3.31, 8.35], [3.46, 3.6, 2.34]], "Ca": [[10.69, 5.4, 2.05], [2.04, 6.45, 4.47], [6.28, 10.41, 0.94], [2.45, 9.14, 2.03], [7.76, 2.04, 10.03], [6.06, 7.25, 7.34], [8.57, 9.18, 5.82], [10.41, 4.29, 6.29], [9.57, 0.04, 2.76], [6.26, 5.58, 11.06], [3.79, 0.82, 3.85], [2.98, 4.73, 10.17], [8.76, 2.74, 4.22], [0.94, 0.57, 6.1], [2.66, 10.64, 9.42], [0.89, 7.49, 10.61], [10.56, 10.56, 10.73]], "N": [[3.44, 3.6, 7.8], [8.16, 6.49, 9.97], [5.38, 3.73, 10.08], [6.86, 10.91, 9.6], [4.17, 7.88, 3.16], [0.84, 7.33, 2.7], [9.27, 8.73, 3.26], [5.66, 10.37, 3.57], [5.05, 8.74, 5.8], [8.15, 5.97, 6.99], [7.5, 1.26, 3.03], [5.79, 1.84, 5.23], [10.19, 7.66, 8.19], [1.76, 6.54, 8.72], [6.21, 1.78, 7.94], [4.08, 6.48, 0.5], [2.02, 2.5, 2.85], [6.13, 1.72, 0.69], [8.14, 3.11, 6.49], [5.73, 4.68, 7.17], [5.08, 2.96, 2.96], [10.34, 5.21, 8.53], [7.76, 0.32, 5.66], [6.76, 4.51, 4.67], [0.85, 1.34, 0.36], [3.35, 2.79, 0.64]], "O": [[4.3, 7.27, 9.0], [8.38, 6.06, 3.07], [3.02, 10.71, 5.59], [10.8, 1.46, 4.11], [8.53, 9.17, 10.56], [0.61, 5.16, 11.03], [2.83, 8.73, 7.35], [1.97, 1.15, 8.08], [11.02, 4.14, 4.06], [10.47, 2.97, 2.0], [9.41, 10.4, 8.62], [4.03, 4.12, 5.13], [3.55, 6.25, 6.66], [5.83, 5.78, 2.33], [4.45, 1.09, 9.83], [7.49, 3.81, 2.13], [2.77, 8.73, 10.81], [0.69, 9.54, 9.17], [3.25, 5.3, 2.73], [6.82, 7.94, 4.04], [4.56, 10.51, 7.87], [1.21, 3.47, 9.16], [0.1, 9.74, 1.65], [7.47, 7.74, 1.36], [0.58, 6.2, 6.25], [10.78, 9.78, 6.52], [9.97, 7.48, 0.86], [3.0, 0.23, 1.73], [5.42, 8.81, 10.84], [9.25, 1.09, 0.56], [9.96, 3.23, 10.44], [7.55, 8.76, 7.93], [1.03, 2.9, 6.52]], "Si": [[7.29, 4.61, 6.43], [4.81, 2.36, 10.91], [10.48, 2.16, 0.56], [0.44, 2.75, 3.37], [0.35, 6.46, 7.81], [5.41, 3.36, 4.57], [7.93, 9.78, 9.09], [8.51, 7.65, 0.06], [4.28, 6.49, 2.2], [10.65, 8.33, 2.31], [5.56, 0.43, 8.74], [10.6, 9.33, 8.05], [4.16, 7.88, 10.63], [4.09, 4.68, 6.67], [7.05, 5.07, 3.11], [7.08, 1.71, 6.46], [6.52, 2.35, 2.15], [2.23, 1.6, 1.29], [11.04, 4.32, 9.79], [1.94, 2.74, 7.84], [8.0, 7.7, 2.95], [3.92, 9.72, 6.52], [5.32, 8.76, 4.13], [3.03, 7.23, 7.93], [8.97, 6.37, 8.45], [6.66, 0.48, 4.32]]}}, "density": {"method": "The volume that VASP's r²SCAN+rVV10 gave after the learned potential's quench.", "known_error": "It was 4% from the measured density (root mean square) in 45 oxide glasses and dense films.", "g_per_cm3": 2.89}, "thermal_conductivity": {"method": "Calculated by the harmonic theory of Allen and Feldman, in r²SCAN+rVV10 without spin, by our plane-wave PAW DFT code. That relaxed the cell's atoms again at its volume, to 0.003 eV/Å, and found its force constants by perturbation theory, at 500 eV and Γ. They were interpolated to 4×4×4 wavevectors, with the long-ranged forces of the Born charges. A mode's diffusivity sums its couplings to the others by the heat flux, and we gave that sum's delta function a Gaussian's standard deviation of 1.3 meV, which is four spacings of the lower half of the modes. The modes have Bose–Einstein statistics, and the structure is frozen at every temperature. Anharmonicity, the long free paths of sound waves, any electrons' heat and a film's interfaces are left out.", "known_error": "It usually reads low, and it failed its check on films. For about 55 bulk oxide glasses at room temperature, it gave a median 0.8 of the measured value, and 0.65 to 1.1 for eight in ten. About a quarter of those were measured as diffusivities, which we multiplied by our own heat capacities. For 19 oxide and nitride films the median was 0.8 too, but that range was 0.5 to 1.6, and it predicted the changes between one laboratory's films no better than assuming none. In–Zn and In–Ga–Zn oxides read 0.45 to 0.75, and no oxide of Hf or Zr could be checked. Other temperatures are nearly unchecked, and the cold values can be much lower still, as Si₃N₄'s was at 100 K.", "at_300_k_w_per_m_k": 0.914, "along_x_y_and_z_at_300_k_w_per_m_k": [0.816, 1.01, 0.911], "by_temperature_w_per_m_k": {"100 K": 0.444, "150 K": 0.632, "200 K": 0.759, "250 K": 0.848, "300 K": 0.914, "400 K": 1.0, "500 K": 1.05, "600 K": 1.09}}, "dielectric_response": {"method": "Perturbation theory in r²SCAN+rVV10 by our DFT code, on a shifted 2×2×2 mesh, with the ions' part from the harmonic modes at Γ. One soft mode can dominate that part in a cell.", "known_error": "These weren't themselves checked against measurements. In 356 oxide cells both constants were a median 2% above those of a method in VASP, whose static constant erred by about 25% against measured oxides. That one was 1.6 to 1.8 times too high for five of nine films with much La or Zr, and only 0.4 to 0.6 of the four highest measured constants, those of Nb₂O₅, SrTa₂O₆, LaLuO₃ and a bismuth borate.", "electronic_dielectric_constant": 3.26, "static_dielectric_constant": 10.5, "mean_born_charges_e": {"Al": 2.47, "Ca": 2.37, "N": -2.29, "O": -1.95, "Si": 3.03}}, "run_times": ["r²SCAN+rVV10 relaxation, perturbation theory with a field and Allen–Feldman sums in our DFT code (104 atoms): 394 s on 16 vCPUs (AMD EPYC)."]}